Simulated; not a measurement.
{"formula": "La2Pd5Zn5", "space_group": "Pmmm", "property": "Bader charges", "method": {"name": "r²SCAN, with Bader's analysis of the density", "program": "our DFT code", "known_error": "In our tests on over 100 crystals, our DFT code's and VASP's mean charges of an element differed by 0.01 e in the median, and by about 0.3 e at most, in perchlorates, where our DFT code's match a calculation with all the electrons."}, "notes": ["Sites are numbered by element in the order of the structure's list, and are given only where an element's atoms differ by 0.05 e or more.", "A Bader charge is not an oxidation state: in a salt it's usually smaller, and in an alloy it also counts how the atoms share the space.", "Our own script averages the atoms' charges, and gives any maximum of the density on a bond between two like atoms of a non-metal or metalloid to those atoms.", "Electrons between the atoms, as in an electride, count as an atom's unless the density has a maximum there."], "values": {"mean_charges_e": {"La": 1.55, "Pd": -0.7, "Zn": 0.08}, "charges_of_unlike_sites_e": {"La1": 1.5, "La2": 1.6, "Pd1": -0.64, "Pd2": -0.65, "Pd3": -0.77, "Zn1": 0.0, "Zn2": 0.1}, "mean_basin_volumes_Å3": {"La": 22.0, "Pd": 19.4, "Zn": 15.2}}, "structure": {"cell": {"a": 4.315, "b": 5.33, "c": 9.434}, "sites": [["La", "1a", 0, 0, 0], ["La", "1g", 0, 0.5, 0.5], ["Pd", "1d", 0.5, 0, 0.5], ["Pd", "2q", 0, 0, 0.317], ["Pd", "2r", 0, 0.5, 0.1663], ["Zn", "1f", 0.5, 0.5, 0], ["Zn", "4v", 0.5, 0.2499, 0.2526]], "relaxed_in": "r²SCAN", "starting_structure": "a calculated one from the Alexandria database"}, "ground_state": {"method": "r²SCAN", "program": "our DFT code", "energy_above_hull_meV_per_atom": 13, "magnetic_order": "none"}, "run_times": {"this_property": ["Our DFT code, r²SCAN single point with Bader charges (12 atoms, 392 k-points): 49 s on 4 vCPUs (AMD EPYC)."]}}